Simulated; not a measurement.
{"formula": "Nb3Ru4Ga", "space_group": "R-3m", "property": "magnetic moments under pressure", "method": {"name": "r²SCAN, from cells of slightly less and more volume with the shape and atoms relaxed, at 0 K", "program": "dft", "known_error": "In our tests of r²SCAN on three strongly magnetic metals, the net moment's fall with pressure was within 12% of the measured one in two of them, but three times too small in YFe₂, and in 29 crystals whose d ln m/d ln V was 1 or more, another meta-GGA found no magnetic order in half, and typically differed by a factor of two in the rest."}, "caution": "Some of these results are doubtful; see the notes after them.", "values": {"log_moment_slope_with_log_volume": 14.1, "hydrostatic_bulk_modulus_GPa": 245}, "structure": {"cell": {"a": 4.384, "c": 21.855}, "sites": [["Nb", "3a", 0, 0, 0], ["Nb", "6c", 0, 0, 0.248], ["Ru", "6c", 0, 0, 0.1259], ["Ru", "6c", 0, 0, 0.378], ["Ga", "3b", 0, 0, 0.5]], "relaxed_in": "r²SCAN", "starting_structure": "a calculated one from the Alexandria database"}, "ground_state": {"method": "r²SCAN", "program": "dft", "energy_above_hull_meV_per_atom": 55, "magnetic_order": "ferromagnetic", "kind_of_order_is_decided_in_this_method": false}, "notes_on_the_results": {"notes": ["With 2% less and more volume (steps of 0.02 in ln V), and the shape and atoms relaxed, in the same magnetic order, the pressure changes by +5.12 and −4.68 GPa, which is a bulk modulus of 245 GPa. Each 1% of volume changes a by 0.33% and c by 0.34%.", "The integral of the spin density's size, which is 0.07 μB per atom, changes by −31.50% when squeezed and by +24.95% when stretched, so d ln m/d ln V is 14.11. The net moment changes by −0.126 and +0.094 μB per formula unit.", "Its elastic constants didn't settle whether the structure is mechanically stable, and these results are for it with its symmetry kept.", "The remaining notes are on the crystal's structure and ground state.", "The magnetic order is undecided, since the lowest states are too close to rank with confidence. DFT often gives a metal weak moments that the real one lacks, so this one's may not be real."]}, "run_times": {"this_property": ["r²SCAN relaxation in a fixed cell, 5 runs (8 atoms, 864 k-points, spin-polarised): from 17 s (2 steps) to 37 s (3 steps) on 16 vCPUs (Intel Xeon), summing to 2.5 min."]}}